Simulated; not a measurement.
{"film": "amorphous In–Ga–Zn oxide (In:Ga:Zn = 3:2:1)", "defect": "two H in an oxygen vacancy", "series": "Pairs of H in oxygen vacancies in amorphous In–Ga–Zn oxide (In:Ga:Zn = 3:2:1), from site to site", "method": "Plane-wave PAW DFT in our DFT code, at the one k-point (¼, ¼, ¼) and at the film's own fixed lattice. r²SCAN found the structures, with the middle of a smooth cutoff at 330 eV in the searches and then at 540 eV. HSE06, DD-PBE0 and HISS are single points at those structures, at 510 eV. DD-PBE0 has 1/ε∞ = 0.267 of exact exchange, by the film's calculated ε∞, and HISS is a double range-separated hybrid. An even number of electrons was relaxed without spin, and then tested for a lower magnetic state in r²SCAN, but in the hybrids only at saddles with a narrow gap. \"HSE06, relaxed\" is no single point, but has each structure converged again in HSE06. At each charge DFT relaxed starting structures about the site, and for a full shell that stayed there a learned potential proposed more. The lowest form at the site was taken, which needn't be the lowest in the cell. Where hops were searched, it then settled, step by step, into any lower minimum that it reaches with its electrons kept, either over less than 0.2 eV or, if that minimum is no hop away, by a way no higher than its lowest hop. Values are for the settled form unless they say otherwise. At charge 0 only forms with both H on metals were searched, and others may lie lower. At +2, which was searched less widely, the pair is H₂, or one H on metal with a hydroxyl near it. A formation energy has the Fermi level at the conduction edge, counts O from ½O₂ and H from ½H₂ at rest, and has Kumagai and Oba's correction for a charge's images. A level (q/q′) is the Fermi level at which those charges tie. Levels are counted from the same method's conduction edge in the perfect cell, with its atoms at rest, so a negative one is in the gap and a positive one in the band. That edge is at Γ, from a 2×2×2 mesh. Electrons that spread over more than a quarter of the atoms are the band's, and give no value. Atoms' shares and charges, lengths and harmonic wavenumbers are r²SCAN's. A free energy adds the ideal gas and three modes for each atom that comes or goes, and no other change in the film's vibrations or edges. To see whether the glass itself had relaxed, each full shell's form was undone, with any missing O put back in the best of up to 25 holes. A form one hop away wasn't, and may include such a gain. It's the end of one of the lowest few hops, and others may end lower. In, Ga and Zn count as bonded to O within 2.65, 2.35 and 2.5 Å, and to H within 2.45, 2.2 and 2.25. A bond to O is broken or made if it passes that by 0.15 Å on both sides. Coordinates are in Å from the O, the vacant site, the H or the middle of two H.", "film's_making": "The film is modelled by 8 cubic, periodic and stoichiometric cells of 174 atoms, with no surface and no hydrogen of their own. A learned potential cooled each from a melt, at 10 K/ps from 1,900 to 700 K, at no pressure. r²SCAN relaxed the cells to zero pressure, though a cube keeps a shear stress of about 1 GPa, and aged them: it put a vacancy (neutral, and +2) or a proton at each O, or a hydride beside each metal atom, relaxed, undid that and relaxed again, and kept any form that was over 0.04 eV lower with no O–O or metal–metal bond. A wider search can still find lower ones. A sputtered or ALD film isn't made so, and its structure may differ.", "known_errors": "At 34 sites r²SCAN's search was repeated with twice the effort and another seed. Of their 60 forms, 49 kept their energy within 0.05 eV. Seven came out lower, by up to 0.4 eV (about 30% of r²SCAN's gap), and four higher, by up to 0.75. Forms in five compositions were relaxed again in cells eight times as large, in r²SCAN at the lower cutoff and with no new search. Some bare vacancies then gave their electrons to the band, and fell by 0.4 to 1.5 eV (30% of r²SCAN's gap or more), so the small cell can hold forms that a film wouldn't. They were all three neutral ones whose filled level lay within 0.3 eV of the conduction edge, three of 13 from there to 0.7, and seven of nine at +1 within 0.6, but none of 13 deeper forms. With electrons kept at the defect, 39 levels moved by 0.05 eV (root mean square; 4% of that gap), and 81 formation energies by 0.06, but 20 others, in which more than five atoms move over 0.5 Å, by 0.18 (15%). At the same structures, 16 r²SCAN levels differed in VASP by 0.04 eV, and 40 formation energies by 0.07 (root mean squares; 3 and 5% of the gap). From each method's conduction edge, 29 levels lay on average 0.57 eV higher in r²SCAN than in the RPA with G₀W₀'s edge, and 0.40 higher in HSE06 (19 and 14% of G₀W₀'s gap). DD-PBE0's and HISS's differed from the RPA's by 2 and 5% of it (root mean squares), though their gaps are 17% wider.", "lab_check": "We found no measured thermodynamic level or formation energy of this defect in an amorphous film, so those and their trends with composition are unchecked. HSE06's gap of amorphous InGaZnO₄ is 21% under measured ones, and DD-PBE0's and HISS's are 8 to 9% over.", "cell": {"atoms": "In36 Ga24 Zn12 O102", "side_Å": 13.09, "film's_density_g/cm³": 6.15}, "site": "cell 6, site 150 (InGaZn), an O that was chosen at random, apart from its cell's others", "that_O_in_the_perfect_film": {"its_metals_(and_how_many_O_each_has)": "Ga at 1.82 Å (4 O), Zn at 1.88 Å (4 O), In at 2.14 Å (5 O)", "Bader_charge_e": -1.28, "electron's_potential_energy_over_the_mean_at_O_eV": 0.2}, "cell's_gap_eV": {"r²SCAN": 1.32, "HSE06": 2.42, "DD-PBE0": 3.28, "HISS": 3.38, "HSE06, relaxed": 2.48}, "calculated_static_permittivity_in_the_correction": 14.0, "charges": [{"charge": "+2", "starting_structures": "31, of which 2 went to another place or bonding", "hydrogen_is": "one H on metal and a hydroxyl", "hydrogen": [{"nearest_O_Å": 0.97, "next_O_Å": 2.44, "between_those_O_Å": 3.04, "nearest_O's_metals": "Ga at 1.89 Å (4 O), In at 2.22 Å (6 O)", "other_H_Å": 1.596, "Bader_charge_e": 0.58}, {"nearest_O_Å": 2.479, "its_metals": "Zn at 1.63 Å (3 O), Ga at 1.78 Å (4 O)", "other_H_Å": 1.596, "Bader_charge_e": -0.46}], "from_the_chosen_site_Å": 0.94, "film's_change": {"furthest_move": "O by 0.62 Å", "move_over_0.5_Å": "4 O", "bonds_broken": "2 In–O and 2 Ga–O", "bonds_made": "2 In–O and 1 Ga–O"}, "atoms_within_3.5_Å_xyz": "H -0.55 -0.51 0.27; H 0.55 0.51 -0.27; O -1.11 -1.11 0.79; Zn 1.92 -0.30 0.04; Ga -0.31 1.82 -1.13; O -1.38 0.40 -1.83; Ga -1.26 -1.42 -2.24; O 0.53 -1.88 -2.27; Ga -2.62 -0.18 1.44; O 2.02 -2.17 0.50; O 0.75 3.00 0.24; O 2.57 0.61 1.68; O -2.40 1.64 1.33; In 1.22 2.15 2.03; In 0.02 -2.79 1.70; O 0.97 2.39 -2.29", "H's_wavenumbers_cm⁻¹": [3578, 1663, 987, 916, 655, 521], "formation_energy_eV": {"r²SCAN": 2.27, "HSE06": 2.4, "DD-PBE0": 3.14, "HISS": 3.28, "HSE06, relaxed": 2.52}, "of_which_the_images'_correction_in_r²SCAN_eV": 0.34, "to_add_for_a_free_energy_eV": {"for its O, against 0.2 bar of O₂": {"100 °C": -0.4}, "for its H, against 0.05 bar of H₂": {"100 °C": 0.75}, "note": "Those two gases can't be in equilibrium together. In H₂, water sets a far lower potential for O, which wasn't calculated."}}, {"charge": "+1", "starting_structures": "2, of which 2 gave electrons to the conduction band", "no_form": "r²SCAN found none here, and the hybrids weren't tried."}, {"charge": "0", "starting_structures": "39", "hydrogen_is": "two H on metals", "hydrogen": [{"nearest_O_Å": 2.495, "its_metals": "Ga at 1.61 Å (3 O), In at 2.07 Å (4 O)", "other_H_Å": 2.427, "Bader_charge_e": -0.46}, {"nearest_O_Å": 2.436, "its_metals": "Zn at 1.53 Å (3 O), Ga at 2.00 Å (3 O)", "other_H_Å": 2.427, "Bader_charge_e": -0.41}], "from_the_chosen_site_Å": 0.65, "film's_change": {"furthest_move": "O by 0.54 Å", "move_over_0.5_Å": "2 O", "bonds_broken": "1 In–O", "bonds_made": "2 In–O"}, "atoms_within_3.5_Å_xyz": "H -0.70 0.47 0.88; H 0.70 -0.47 -0.88; Ga -0.78 0.87 -0.68; Zn 1.44 -1.18 0.26; O -1.84 -0.43 -1.53; O 0.35 1.71 -1.91; In 0.62 1.31 2.23; O 2.03 -0.22 1.90; O 0.59 2.65 0.69; O -1.67 -2.14 0.71; O -2.03 2.36 -0.63; Ga -1.73 -2.27 -1.53; In 2.03 2.61 -0.86", "H's_wavenumbers_cm⁻¹": [1910, 1639, 1002, 913, 588, 528], "formation_energy_eV": {"r²SCAN": 3.89, "HSE06": 3.82, "DD-PBE0": 3.83, "HISS": 4.07, "HSE06, relaxed": 3.83}, "to_add_for_a_free_energy_eV": {"for its O, against 0.2 bar of O₂": {"100 °C": -0.4}, "for its H, against 0.05 bar of H₂": {"100 °C": 0.64}, "note": "Those two gases can't be in equilibrium together. In H₂, water sets a far lower potential for O, which wasn't calculated."}}], "level_(+2/0)_from_the_conduction_edge_eV": {"r²SCAN": 0.81, "HSE06": 0.71, "DD-PBE0": 0.35, "HISS": 0.4, "HSE06, relaxed": 0.65}, "stable_charge_at_the_conduction_edge,_before_any_hop": {"r²SCAN": "+2", "HSE06": "+2", "DD-PBE0": "+2", "HISS": "+2", "HSE06, relaxed": "+2"}, "those_methods_agree_on_it": true, "formation_energy_of_this_site's_vacancy_with_no_H,_before_any_settling_elsewhere,_by_charge_eV": {"+2": {"r²SCAN": 3.33, "HSE06": 3.52, "DD-PBE0": 4.3, "HISS": 4.68, "HSE06, relaxed": 3.62}, "0": {"r²SCAN": 3.74, "HSE06": 3.56, "DD-PBE0": 3.6, "HISS": 4.04, "HSE06, relaxed": 3.57}}, "energy_of_filling_it_from_H₂,_for_each_H,_with_electrons_at_the_conduction_edge_eV": {"from charge 0 to 0": {"r²SCAN": 0.08, "HSE06": 0.13, "DD-PBE0": 0.11, "HISS": 0.02, "HSE06, relaxed": 0.13}, "from charge +2 to 0": {"r²SCAN": 0.28, "HSE06": 0.15, "DD-PBE0": -0.24, "HISS": -0.31, "HSE06, relaxed": 0.1}}, "note_on_the_runs": "A run of rough relaxations has up to four, with the time of all and the steps of the longest.", "run_times": ["rough r²SCAN relaxations of a search, in our DFT code, 29 runs (174 to 175 atoms): 58 to 609 s each on 8 vCPUs (AMD EPYC).", "relaxations with a learned potential, and not DFT, 2 runs (175 atoms): 8 to 9 s each on one shared H100.", "r²SCAN relaxation and single point, in our DFT code, 5 runs (174 to 175 atoms): 146 to 265 s each on 8 vCPUs (AMD EPYC).", "single points in HSE06, DD-PBE0, HISS, with the search for lower states, in our DFT code, 2 runs (175 atoms): 870 to 978 s each on 16 vCPUs (AMD EPYC).", "HSE06 relaxation and single point, in our DFT code, 2 runs (175 atoms): 673 to 788 s each on 16 vCPUs (AMD EPYC, Intel Xeon).", "r²SCAN force constants by finite differences, in our DFT code, 3 runs (174 to 175 atoms): 167 to 532 s each on 8 vCPUs (AMD EPYC).", "the molecule O₂ in each method, in our DFT code (2 atoms): 291 s on 8 vCPUs (AMD EPYC).", "the molecule H₂ in each method, in our DFT code (2 atoms): 179 s on 8 vCPUs (AMD EPYC).", "single points in HSE06, DD-PBE0, HISS, with the search for lower states, in our DFT code (174 atoms): 38 s on one H200.", "HSE06 relaxation and single point, in our DFT code (174 atoms): 22 s on one H200.", "single points in r²SCAN, HSE06, DD-PBE0, HISS, with the search for lower states, in our DFT code (174 atoms): 124 s on one H200.", "single points in HSE06, with the search for lower states, in our DFT code (174 atoms): 36 s on one H200."]}